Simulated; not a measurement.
{"formula": "Ca2MgUS6", "space_group": "P2_1/c", "property": "electric field gradients and quadrupole couplings", "method": {"name": "r²SCAN", "program": "dft", "known_error": "In our tests on 74 crystals, 83 quadrupole couplings of various elements lay typically 10% from the measured ones, and within 25% four times in five, though small ones can be far off."}, "notes": ["The gradients are for atoms at rest. Vzz is the tensor's principal value of largest size. A coupling is the size of eQVzz/h, for the isotope's tabulated quadrupole moment Q (Stone, IAEA, INDC(NDS)-0833, 2021). A site's number counts its element's sites in the structure's order. The gradients are calculated with harder PAW data than usual, which can change the gradients at elements other than U by about a tenth.", "Spin–orbit coupling is left out, which can move the gradients at and beside U. In our tests it moved some heavy elements' by next to nothing, and Bi's in Bi₂Se₃ by over half.", "The remaining notes are on the crystal's structure and ground state.", "The gap in r²SCAN is typically 20 to 30% too narrow, by our tests.", "With spin–orbit coupling a gap in r²SCAN is usually too narrow, so it needn't be nearer the real one than the gap without."], "caution": "Some of these results are doubtful; see the notes after them.", "values": {"sites": {"Ca": {"Vzz_1e21_V_per_m2": -1.73, "asymmetry": 0.84, "isotope": "43Ca", "quadrupole_coupling_size_MHz": 1.71, "highest_NQR_line_MHz": 0.339}, "Mg": {"Vzz_1e21_V_per_m2": 0.27, "asymmetry": 0.77, "isotope": "25Mg", "quadrupole_coupling_size_MHz": 1.29, "highest_NQR_line_MHz": 0.354}, "U": {"Vzz_1e21_V_per_m2": 9.35, "asymmetry": 0.88, "Vzz_axis": "at 45° to its shortest bond (to S)"}, "S1": {"Vzz_1e21_V_per_m2": -1.31, "asymmetry": 0.48, "isotope": "33S", "quadrupole_coupling_size_MHz": 2.21, "highest_NQR_line_MHz": 1.14}, "S2": {"Vzz_1e21_V_per_m2": -1.99, "asymmetry": 0.36, "isotope": "33S", "quadrupole_coupling_size_MHz": 3.33, "highest_NQR_line_MHz": 1.7}, "S3": {"Vzz_1e21_V_per_m2": 1.23, "asymmetry": 0.89, "isotope": "33S", "quadrupole_coupling_size_MHz": 2.07, "highest_NQR_line_MHz": 1.16}}}, "structure": {"cell": {"a": 6.579, "b": 7.114, "c": 11.534, "beta": 123.28}, "sites": [["Ca", "4e", 0.2094, 0.0901, 0.7423], ["Mg", "2a", 0, 0, 0], ["U", "2d", 0.5, 0, 0.5], ["S", "4e", 0.1274, 0.1892, 0.4394], ["S", "4e", 0.2538, 0.6947, 0.4339], ["S", "4e", 0.3774, 0.0403, 0.2505]], "relaxed_in": "r²SCAN", "starting_structure": "a calculated one from the Alexandria database"}, "ground_state": {"method": "r²SCAN", "program": "dft", "energy_above_hull_meV_per_atom": 81, "magnetic_order": "none"}, "notes_on_the_results": {"notes": ["Where the asymmetry is near 1, Vzz's sign and axis say little."]}, "run_times": {"this_property": ["r²SCAN single point with electric field gradients (20 atoms, 96 k-points, 800 eV cutoff): 18 s on 16 vCPUs (AMD EPYC)."]}}